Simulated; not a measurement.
{"formula": "CaRu2Si2", "space_group": "Fddd", "property": "electric field gradients and quadrupole couplings", "method": {"name": "r²SCAN", "program": "dft", "known_error": "In our tests on 74 crystals, 83 quadrupole couplings of various elements lay typically 10% from the measured ones, and within 25% four times in five, though small ones can be far off."}, "notes": ["The gradients are for atoms at rest. Vzz is the tensor's principal value of largest size. A coupling is the size of eQVzz/h, for the isotope's tabulated quadrupole moment Q (Stone, IAEA, INDC(NDS)-0833, 2021)."], "caution": "Some of these results are doubtful; see the notes after them.", "structure": {"origin_choice": 2, "cell": {"a": 5.813, "b": 10.088, "c": 12.498}, "sites": [["Ca", "8a", 0.125, 0.125, 0.125], ["Ru", "16g", 0.125, 0.125, 0.5056], ["Si", "16f", 0.125, 0.4439, 0.125]], "relaxed_in": "r²SCAN", "starting_structure": "a calculated one from the Alexandria database"}, "values": {"sites": {"Ca": {"Vzz_1e21_V_per_m2": 2.79, "asymmetry": 0.68, "Vzz_axis": "along c", "isotope": "43Ca", "quadrupole_coupling_size_MHz": 2.75, "highest_NQR_line_MHz": 0.561}, "Ru": {"Vzz_1e21_V_per_m2": 11.1, "asymmetry": 0.06, "isotope": "101Ru", "quadrupole_coupling_size_MHz": 123, "highest_NQR_line_MHz": 37.0}, "Si": {"Vzz_1e21_V_per_m2": 6.72, "asymmetry": 0.76}}}, "ground_state": {"method": "r²SCAN", "program": "dft", "energy_above_hull_meV_per_atom": 35, "magnetic_order": "none"}, "notes_on_the_results": {"notes": ["At Ru and Si, a coarser mesh of k-points may change the gradient by up to a quarter, or by 0.04 × 10²¹ V/m² where it is small.", "The remaining notes are on the crystal's structure and ground state.", "The crystal lies 35 meV per atom above another structure of this formula, one built by analogy with a form of CaRu₂Ge₂, in space group I4/mmm.", "The ground state's bands, in r²SCAN, touch or overlap only slightly, and that functional can close a real gap."]}, "run_times": {"this_property": ["r²SCAN single point with electric field gradients, 2 runs (10 atoms): 13 s (1,215 k-points) and 20 s (2,592 k-points) on 16 vCPUs (AMD EPYC)."]}}